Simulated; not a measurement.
{"formula": "MnBr2", "space_group": "P-3m1", "property": "infrared spectrum", "method": {"name": "r²SCAN+U+rVV10 (U = 1.7 eV on Mn), from the harmonic vibrations at Γ and the Born charges, with those charges from Berry phases, and with the electronic permittivity in HSE06", "program": "dft", "known_error": "In our tests of r²SCAN on 200 measured infrared and Raman lines of 41 crystals, half of the frequencies were within 1.6% and nine in ten within 7%, soft ones worst, but no intensity was compared with a measurement; none of those tests was on a magnet."}, "notes": ["In our tests HSE06's electronic permittivity was 5% below the measured one in MnO, and 7 to 25% below PBEsol+U's in four oxides.", "By symmetry, the optical modes are A1g + Eg, seen in Raman spectra alone; and A2u + Eu, seen in infrared spectra alone.", "Only a few kinds of bond are examined in naming a mode's motion, so it may also stretch others.", "The lines are at their harmonic, transverse frequencies. Stability away from Γ wasn't calculated. Intensities are areas, averaged over directions and for a mole of the formula as it's written. A relative one has the largest as 100, and is null where symmetry forbids the line. Brackets give the direction of the field that is absorbed. Only the main shares of the kinetic energy are given.", "The remaining notes are on the crystal's structure and ground state.", "In our tests on five chlorides and bromides, the gap in r²SCAN with a U was up to 1.5 eV too narrow.", "r²SCAN+U+rVV10 can choose the wrong magnetic order, or give one to a crystal that really has none."], "structure": {"cell": {"a": 3.861, "c": 6.243}, "sites": [["Mn", "1a", 0, 0, 0], ["Br", "2d", "1/3", "2/3", 0.243]], "relaxed_in": "r²SCAN+U+rVV10 (U = 1.7 eV on Mn)", "starting_structure": "a calculated one from the Materials Project"}, "values": {"infrared_active_lines": 2, "strongest_line_cm-1": 143, "its_intensity_km_per_mol": 325, "total_intensity_km_per_mol": 379, "highest_polar_longitudinal_frequency_cm-1": 238, "lines": [{"frequency_cm-1": 92, "symmetry": "Eg", "relative_intensity": null, "raman_active": true, "kinetic_energy": "Br 100%"}, {"frequency_cm-1": 143, "symmetry": "Eu (⊥ c)", "relative_intensity": 100, "raman_active": false, "kinetic_energy": "Mn 74%, Br 26%", "motion": "stretches Mn–Br"}, {"frequency_cm-1": 153, "symmetry": "A1g", "relative_intensity": null, "raman_active": true, "kinetic_energy": "Br 100%"}, {"frequency_cm-1": 215, "symmetry": "A2u (∥ c)", "relative_intensity": 17, "raman_active": false, "kinetic_energy": "Mn 74%, Br 26%", "motion": "stretches Mn–Br"}]}, "ground_state": {"method": "r²SCAN+U+rVV10", "program": "dft", "energy_above_hull_meV_per_atom": 0, "magnetic_order": "antiferromagnetic"}, "notes_on_the_results": {"notes": ["The Born charges, as means over directions and each element's atoms, are 2.24 for Mn and −1.12 for Br. A line's dipole needn't follow from the mean Born charges, since their principal values run from 1.50 to 2.61 for Mn and from −1.31 to −0.75 for Br."]}, "run_times": {"this_property": ["r²SCAN+U+rVV10 finite-difference Γ-point phonons with their ground state (6 atoms, 72 k-points, spin-polarised): 12 s on 16 vCPUs (AMD EPYC).", "r²SCAN+U+rVV10 single point with Berry-phase polarisation, 4 runs (6 atoms, 72 k-points, spin-polarised): 10 to 23 s each on 4 vCPUs (Intel Xeon), summing to 73 s.", "HSE06 single point (6 atoms, 36 k-points, spin-polarised): 7 s on 16 vCPUs (AMD EPYC).", "HSE06 DFPT permittivity and Born charges with their ground state (6 atoms, 36 k-points, further k-points of its own for the field's response, spin-polarised): 1.8 min on 16 vCPUs (Intel Xeon).", "Together these used 38 vCPU-minutes."]}}